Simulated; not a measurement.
{"formula": "La2MgAl2", "space_group": "P4/mbm", "property": "plasma frequency and Fermi velocity", "method": {"name": "r²SCAN", "program": "The DFT code and BoltzTraP2 26.3.1", "known_error": "In our tests on 28 metals, its plasma frequencies missed the measured ones by 13% in the median and were mostly too high, most of all in the magnets Fe and FeSn, at 1.7 and 2.6 times the measured."}, "notes": ["BoltzTraP2 interpolated the bands from 490 irreducible k-points. The sums over the Fermi surface are at 300 K, without spin–orbit coupling. The plasma frequency is Drude's, unscreened. All electrons are taken to have one mean free path λ, which isn't calculated. Correlations that make electrons heavier are left out.", "These are the figures of the magnetic order that is given, and can change much with that order."], "caution": "The crystal's structure or ground state is in some doubt; see the notes after the results.", "values": {"plasma_frequency_eV": 2.64, "rms_fermi_velocity_1e5_m_per_s": 2.8, "resistivity_times_mean_free_path_1e-16_ohm_m2": 21.6, "lowest_plasma_frequency_eV": 2.15, "highest_plasma_frequency_eV": 2.85, "resistivity_times_mean_free_path_along_best_axis_1e-16_ohm_m2": 18.5, "resistivity_times_mean_free_path_along_worst_axis_1e-16_ohm_m2": 32.6, "spin_polarisation_of_current_percent": -17}, "structure": {"cell": {"a": 7.671, "c": 4.818}, "sites": [["La", "4g", 0.1679, 0.6679, 0], ["Mg", "2b", 0, 0, 0.5], ["Al", "4h", 0.3738, 0.8738, 0.5]], "relaxed_in": "r²SCAN", "starting_structure": "a calculated one from the Alexandria database"}, "ground_state": {"method": "r²SCAN", "program": "dft", "energy_above_hull_meV_per_atom": 77, "magnetic_order": "ferromagnetic"}, "notes_on_the_results": {"notes": ["The plasma frequency is 2.85 eV in the ab plane and 2.15 along c, with a root mean square of 2.64.", "The resistivity times λ is 18.5 × 10⁻¹⁶ Ω m² in the ab plane and 32.6 along c, with a harmonic mean of 21.6.", "The mean plasma frequency is 1.70 eV for the majority spin and 2.02 eV for the minority spin, which add in squares. In these sums the two spins have 0.46 and 0.50 states per eV and atom, with root-mean-square velocities of 2.60 and 2.98 × 10⁵ m/s. With one relaxation time, the current's spin polarisation is 17%, in favour of the minority spin.", "The remaining notes are on the crystal's structure and ground state.", "DFT often gives a metal weak moments that the real one lacks, so this one's may not be real."]}, "run_times": {"this_property": ["r²SCAN single point with band energies, 7 runs (10 atoms, 300 k-points, spin-polarised): from 12 s (bands at 36 k-points) to 53 s (bands at 320 k-points) on 16 vCPUs, summing to 3.6 min.", "BoltzTraP2, band interpolation and Boltzmann transport, 4 runs (10 atoms, 18 bands): from 4 s (36 irreducible k-points) to 6 s (490 irreducible k-points) on 4 vCPUs (AMD EPYC), summing to 19 s.", "Together these used 60 vCPU-minutes."]}}